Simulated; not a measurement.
{"formula": "Sc3Pd2", "space_group": "P4/mmm", "property": "plasma frequency and Fermi velocity", "method": {"name": "r²SCAN", "program": "The DFT code and BoltzTraP2 26.3.1", "known_error": "In our tests on 28 metals, its plasma frequencies missed the measured ones by 13% in the median and were mostly too high, most of all in the magnets Fe and FeSn, at 1.7 and 2.6 times the measured."}, "notes": ["BoltzTraP2 interpolated the bands from 2610 irreducible k-points. The sums over the Fermi surface are at 300 K, without spin–orbit coupling. The plasma frequency is Drude's, unscreened. All electrons are taken to have one mean free path λ, which isn't calculated. Correlations that make electrons heavier are left out.", "These are the figures of the magnetic order that is given, and can change much with that order.", "The remaining notes are on the crystal's structure and ground state.", "r²SCAN can give a metal moments that are too large, or that the real one lacks, and can choose the wrong order."], "values": {"plasma_frequency_eV": 3.97, "rms_fermi_velocity_1e5_m_per_s": 4.18, "resistivity_times_mean_free_path_1e-16_ohm_m2": 14.8, "lowest_plasma_frequency_eV": 1.09, "highest_plasma_frequency_eV": 4.79, "resistivity_times_mean_free_path_along_best_axis_1e-16_ohm_m2": 10.3, "resistivity_times_mean_free_path_along_worst_axis_1e-16_ohm_m2": 120}, "structure": {"cell": {"a": 3.302, "c": 17.754}, "sites": [["Sc", "1a", 0, 0, 0], ["Sc", "1d", 0.5, 0.5, 0.5], ["Sc", "2g", 0, 0, 0.1854], ["Sc", "2g", 0, 0, 0.369], ["Pd", "2h", 0.5, 0.5, 0.0937], ["Pd", "2h", 0.5, 0.5, 0.2788]], "relaxed_in": "r²SCAN", "starting_structure": "a calculated one from the Alexandria database"}, "ground_state": {"method": "r²SCAN", "program": "dft", "energy_above_hull_meV_per_atom": 49, "magnetic_order": "antiferromagnetic"}, "notes_on_the_results": {"notes": ["The plasma frequency is 4.79 eV in the ab plane and 1.09 along c, with a root mean square of 3.97. On their own k-mesh, these sums have 0.67 states per eV and atom at the Fermi level.", "The resistivity times λ is 10.3 × 10⁻¹⁶ Ω m² in the ab plane and 120 along c, with a harmonic mean of 14.8."]}, "run_times": {"this_property": ["r²SCAN single point with band energies, 28 runs (20 atoms, 242 k-points, spin-polarised): from 62 s (bands at 36 k-points) to 2.8 min (bands at 290 k-points) on 16 vCPUs (AMD EPYC), summing to 59 min.", "BoltzTraP2, band interpolation and Boltzmann transport, 6 runs (20 atoms): from 8 s (36 bands, 36 irreducible k-points) to 80 s (38 bands, 2,610 irreducible k-points) on 4 vCPUs (AMD EPYC), summing to 2.2 min.", "Together these used 16 vCPU-hours."]}}